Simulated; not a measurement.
{"material": "amorphous SiO₂/largely crystalline HfO₂ with an oxide layer of 75% Sc and 25% Ge", "family": "dipole layers between amorphous silica and largely crystalline hafnia", "design": {"dopant": "Ge", "codopant": "Sc", "share": 75}, "added_cations_1e14_per_cm2": {"Ge": 1.81, "Sc": 5.44}, "method": "Learned potentials made this structure. NEP89 quenched the two films, and PET-MAD relaxed them, and then, with every mass set to 25 u, melted the middle of the stack at 5000 K, held it at 3200 K for 4.5 ps, cooled it to 1400 K in 9 ps and then to 100 K, and relaxed it. r²SCAN at 500 eV (PAW, Γ point, dipole correction) then relaxed it for up to 12 steps, towards 0.12 eV/Å. Atoms tagged 0 stayed where the potentials put them, and those tagged 2 moved as one body. The undoped stacks' and crystalline oxides' values were calculated beforehand in the DFT code, with the same PAW files. A threshold shift is the vacuum step of a blank, which is the same stack with a layer of HfO₂, less this stack's.", "check_against_measurements": "This method missed its check: for six elements, differences between mean shifts were 0.32 V off, where 0.25 was allowed and predicting no change gives 0.44. That supports a large change's direction, and not its size. The other quantities are unchecked. No measured shift was compared for Ge. Measured with Sc alone, in other stacks: −0.05 V for a whole film of its oxide, with fixed charge taken out (Adachi et al., ECS Transactions 11(4), 157, 2007).", "limits": "There is no silicon channel, gate metal or fixed charge, and the layer was put at the interface by hand. The potentials have no explicit long-range electrostatics. PET-MAD's energies favour large dipoles more than r²SCAN's do, so it probably exaggerates differences between layers. The slab's free faces can set its gap. The melt's height is fixed by an assumed volume for each oxide, which the added thickness mostly repeats.", "note": "This is one small glass. Its step scatters from glass to glass by 0.6 to 1.2 V, depending on the layer, so only the mean of many is a prediction. A state's shares are as the DFT code divides it among the atoms, and another division would give other shares.", "zero_of_the_shifts": "The blank only adds HfO₂ to HfO₂, which should shift nothing, yet its vacuum step lies 0.26 ± 0.05 V from that of the stack with no layer, for an unknown cause. So the zero of these shifts is unsure by about that much, and those from the blank were mostly more negative than the measured ones. This layer's mean shift is negative from the blank and positive from the stack with no layer, so the calculation doesn't show which way it moves a threshold.", "threshold_shift_of_all_cells_V": {"mean": -0.05, "standard_error": 0.074, "cells": 128, "mean_from_the_stack_with_no_layer": 0.215}, "r2SCAN": {"vacuum_step_hafnia_less_silica_eV": -2.712, "slab_gap_eV": 3.453, "highest_filled_state_shares": {"O": 0.95, "Si": 0.03, "Hf": 0.0, "Ge": 0.0, "Sc": 0.02}, "lowest_empty_state_shares": {"O": 0.4, "Si": 0.0, "Hf": 0.59, "Ge": 0.0, "Sc": 0.02}, "threshold_shift_V": 1.104, "largest_force_left_eV_per_angstrom": 0.105, "dopants": {"Ge": {"effective_coordination_number": 3.99, "oxygen_bond_angstrom": 1.746, "share_of_its_oxygens_on_Si": 0.71, "share_of_its_oxygens_on_Hf": 0.14}, "Sc": {"effective_coordination_number": 4.81, "oxygen_bond_angstrom": 2.076, "share_of_its_oxygens_on_Si": 0.42, "share_of_its_oxygens_on_Hf": 0.71}}, "Si_O_Si_bridges": 40, "oxygens_on_one_Si": 16, "O_O_bonds": 0}, "structure_from_the_learned_potentials": {"cell_angstrom": [10.5, 10.5, 29.0], "elements": "O O O Si O Si O Si O O O Si Si O Si O Si O O Si O O O Si Si O O O Si Si O Si O Si O Si O Si O Si O O Si O Si O O O O Si O O O O O O O O O O Si O Si O Si O O O O O Si O Hf Hf O Hf O O O O O O Hf O Hf Hf O Hf O Hf O O O O O Hf Hf Hf O O Hf O Hf O O O O Hf Hf O O O Hf O O O Hf O O Hf O O O Hf O O O O O O Hf O Hf O O O Hf O O Hf O O Hf O O O O Ge Sc O O Sc O O O O Sc O Sc Sc Sc O O Ge O", "tags": "111010011010001111101001000000111001010101100100101101010011110010001110222112122122121111221112111212121121212122121122212221212111212212121221111111111111111111111", "positions_angstrom": [[2.668, 5.883, 10.098], [3.504, 9.188, 14.19], [6.071, 10.439, 11.475], [3.048, 6.274, 8.583], [5.649, 5.491, 9.806], [3.704, 4.766, 6.117], [3.866, 1.414, 7.628], [3.716, 7.771, 13.398], [0.079, 7.912, 11.287], [5.513, 8.206, 5.503], [3.63, 4.636, 12.365], [8.765, 9.824, 6.436], [5.03, 0.634, 8.445], [2.208, 0.648, 5.679], [0.429, 9.497, 11.422], [4.732, 8.162, 12.199], [5.621, 7.017, 9.16], [5.312, 0.595, 16.422], [8.39, 1.626, 9.965], [8.962, 6.721, 6.627], [6.518, 4.878, 12.222], [8.94, 5.704, 7.906], [10.147, 10.12, 5.591], [2.469, 4.783, 11.276], [7.987, 1.631, 8.422], [7.657, 6.452, 5.656], [0.04, 3.918, 9.064], [5.44, 9.821, 7.553], [5.764, 9.775, 5.946], [8.961, 4.293, 8.703], [3.736, 10.499, 9.383], [6.134, 8.773, 11.625], [3.823, 1.229, 12.087], [3.611, 1.467, 6.028], [2.461, 5.691, 5.514], [8.201, 5.788, 16.398], [8.666, 0.412, 7.625], [9.239, 1.325, 11.281], [1.766, 6.825, 7.761], [2.049, 0.048, 8.968], [6.324, 6.992, 7.7], [7.95, 4.337, 9.991], [5.383, 1.457, 11.822], [6.371, 1.542, 8.495], [6.106, 6.777, 6.095], [7.538, 3.555, 14.51], [8.414, 3.063, 7.773], [5.112, 5.533, 5.692], [1.49, 9.784, 10.253], [1.471, 6.856, 6.152], [6.306, 8.116, 10.144], [9.501, 10.239, 11.233], [4.819, 0.511, 5.351], [2.259, 3.394, 10.483], [8.879, 8.308, 7.032], [5.796, 2.762, 10.849], [3.632, 4.993, 7.738], [3.628, 3.132, 5.705], [0.997, 5.16, 11.952], [0.112, 2.165, 11.141], [7.476, 2.104, 13.833], [7.338, 8.198, 12.588], [1.202, 9.896, 6.098], [1.726, 8.403, 5.618], [6.462, 4.349, 10.719], [1.096, 9.805, 7.702], [4.09, 7.516, 8.781], [7.354, 10.024, 5.619], [5.964, 1.861, 13.309], [1.4, 1.554, 8.901], [0.924, 2.771, 9.859], [10.402, 6.494, 5.885], [4.153, 9.518, 23.215], [9.41, 9.513, 23.227], [5.3, 0.765, 23.649], [3.11, 9.723, 19.556], [1.661, 4.172, 19.901], [0.374, 2.513, 21.831], [4.402, 4.1, 15.44], [5.626, 6.017, 21.83], [5.296, 4.268, 23.644], [8.63, 6.791, 17.586], [4.149, 6.014, 23.214], [8.156, 2.513, 21.644], [5.687, 0.741, 18.414], [1.491, 0.765, 22.113], [6.939, 4.275, 19.93], [3.77, 9.518, 16.234], [2.018, 9.934, 17.855], [8.644, 6.3, 19.58], [0.377, 9.515, 21.832], [8.151, 6.017, 21.644], [1.692, 0.804, 19.988], [9.459, 4.355, 19.252], [4.182, 5.734, 17.909], [1.486, 7.764, 22.109], [5.605, 4.238, 18.377], [3.051, 2.568, 19.568], [7.248, 7.772, 19.963], [2.86, 0.77, 23.588], [0.424, 0.774, 18.311], [0.053, 7.759, 23.642], [2.835, 5.82, 19.464], [5.296, 7.765, 23.646], [2.556, 7.785, 16.533], [7.017, 0.779, 20.028], [8.114, 0.765, 23.606], [7.005, 9.859, 15.917], [4.151, 2.514, 23.217], [4.578, 9.429, 18.294], [2.899, 6.012, 21.626], [6.977, 2.466, 18.028], [1.487, 4.263, 22.11], [2.905, 9.526, 21.627], [4.249, 0.913, 19.872], [5.631, 9.518, 21.836], [8.384, 2.57, 19.527], [1.05, 10.024, 12.806], [2.856, 4.266, 23.583], [9.408, 2.511, 23.227], [0.371, 6.012, 21.827], [7.318, 9.954, 17.873], [8.111, 7.766, 23.6], [6.741, 4.266, 22.126], [0.053, 4.262, 23.645], [4.198, 4.255, 19.907], [2.904, 2.513, 21.626], [9.526, 0.83, 19.76], [2.857, 7.767, 23.578], [9.882, 7.796, 19.742], [8.498, 9.449, 19.479], [4.272, 6.554, 14.331], [9.405, 6.011, 23.226], [9.987, 9.546, 17.922], [8.11, 4.264, 23.6], [8.16, 9.523, 21.644], [0.473, 4.137, 17.676], [0.057, 0.762, 23.647], [2.239, 7.823, 19.753], [6.746, 0.766, 22.13], [5.511, 8.631, 15.773], [5.63, 2.515, 21.836], [6.741, 7.766, 22.127], [2.807, 0.898, 15.376], [6.986, 4.844, 16.98], [1.905, 4.321, 16.218], [9.907, 6.818, 13.666], [0.662, 6.781, 12.452], [3.237, 2.697, 16.173], [8.498, 1.772, 12.636], [4.412, 2.611, 17.956], [3.277, 5.866, 16.057], [1.758, 2.407, 17.907], [2.242, 7.336, 12.935], [7.787, 1.196, 15.187], [9.67, 2.31, 17.623], [2.67, 0.372, 13.408], [8.506, 8.989, 14.953], [5.13, 4.768, 13.616], [0.927, 8.031, 17.944], [8.073, 2.992, 16.324], [7.668, 6.402, 15.002], [1.203, 5.99, 18.177], [8.363, 7.627, 13.91], [9.436, 4.657, 16.342]]}, "structure_after_r2SCAN": {"cell_angstrom": [10.5, 10.5, 29.0], "elements": "O O O Si O Si O Si O O O Si Si O Si O Si O O Si O O O Si Si O O O Si Si O Si O Si O Si O Si O Si O O Si O Si O O O O Si O O O O O O O O O O Si O Si O Si O O O O O Si O Hf Hf O Hf O O O O O O Hf O Hf Hf O Hf O Hf O O O O O Hf Hf Hf O O Hf O Hf O O O O Hf Hf O O O Hf O O O Hf O O Hf O O O Hf O O O O O O Hf O Hf O O O Hf O O Hf O O Hf O O O O Ge Sc O O Sc O O O O Sc O Sc Sc Sc O O Ge O", "tags": "111010011010001111101001000000111001010101100100101101010011110010001110222112122122121111221112111212121121212122121122212221212111212212121221111111111111111111111", "positions_angstrom": [[2.673, 5.946, 10.118], [3.624, 9.601, 14.085], [6.04, 10.585, 11.204], [3.048, 6.274, 8.583], [5.668, 5.532, 9.777], [3.704, 4.766, 6.117], [3.866, 1.414, 7.628], [3.76, 8.138, 13.357], [0.218, 8.089, 11.338], [5.513, 8.206, 5.503], [3.728, 4.846, 12.418], [8.765, 9.824, 6.436], [5.03, 0.634, 8.445], [2.208, 0.648, 5.679], [0.452, 9.692, 11.5], [4.626, 8.42, 12.023], [5.618, 7.048, 9.135], [5.47, 1.131, 16.285], [8.423, 1.625, 9.962], [8.962, 6.721, 6.627], [6.615, 5.177, 12.161], [8.94, 5.704, 7.906], [10.147, 10.12, 5.591], [2.524, 4.914, 11.355], [7.987, 1.631, 8.422], [7.657, 6.452, 5.656], [0.04, 3.918, 9.064], [5.44, 9.821, 7.553], [5.764, 9.775, 5.946], [8.961, 4.293, 8.703], [3.719, 10.5, 9.376], [6.076, 8.948, 11.465], [3.907, 1.475, 12.029], [3.611, 1.467, 6.028], [2.461, 5.691, 5.514], [8.203, 6.314, 16.249], [8.666, 0.412, 7.625], [9.264, 1.475, 11.304], [1.766, 6.825, 7.761], [2.048, 0.126, 8.935], [6.324, 6.992, 7.7], [8.01, 4.388, 10.016], [5.477, 1.559, 11.779], [6.371, 1.542, 8.495], [6.106, 6.777, 6.095], [7.18, 3.828, 14.379], [8.414, 3.063, 7.773], [5.112, 5.533, 5.692], [1.38, 10.036, 10.257], [1.471, 6.856, 6.152], [6.318, 8.176, 10.068], [9.479, 10.389, 11.5], [4.819, 0.511, 5.351], [2.253, 3.507, 10.602], [8.879, 8.308, 7.032], [5.932, 2.92, 10.951], [3.632, 4.993, 7.738], [3.628, 3.132, 5.705], [1.104, 5.365, 12.106], [0.19, 2.189, 11.11], [7.503, 2.367, 13.758], [7.252, 8.468, 12.492], [1.202, 9.896, 6.098], [1.726, 8.403, 5.618], [6.536, 4.492, 10.726], [1.096, 9.805, 7.702], [4.09, 7.516, 8.781], [7.354, 10.024, 5.619], [6.153, 1.619, 13.291], [1.509, 1.681, 8.846], [0.995, 2.843, 9.85], [10.402, 6.494, 5.885], [4.257, 10.143, 23.076], [9.514, 10.138, 23.088], [5.404, 1.39, 23.51], [3.193, 10.324, 19.414], [1.748, 4.777, 19.787], [0.477, 3.138, 21.691], [4.467, 4.622, 15.452], [5.729, 6.642, 21.691], [5.4, 4.893, 23.505], [8.632, 7.337, 17.412], [4.253, 6.64, 23.075], [8.26, 3.139, 21.505], [5.784, 1.297, 18.284], [1.595, 1.39, 21.973], [7.013, 4.896, 19.764], [3.896, 10.051, 16.109], [2.116, 10.548, 17.721], [8.665, 6.888, 19.418], [0.48, 10.14, 21.693], [8.255, 6.642, 21.504], [1.775, 1.417, 19.851], [9.531, 4.97, 19.097], [4.217, 6.298, 17.763], [1.59, 8.389, 21.969], [5.624, 4.793, 18.208], [3.124, 3.157, 19.429], [7.305, 8.396, 19.838], [2.964, 1.395, 23.449], [0.494, 1.376, 18.178], [0.157, 8.385, 23.503], [2.896, 6.412, 19.315], [5.399, 8.391, 23.506], [2.66, 8.353, 16.44], [7.111, 1.395, 19.892], [8.218, 1.391, 23.466], [7.114, 10.352, 15.799], [4.254, 3.14, 23.078], [4.669, 9.997, 18.18], [3.002, 6.637, 21.486], [7.04, 3.034, 17.893], [1.591, 4.888, 21.971], [3.008, 10.151, 21.488], [4.337, 1.504, 19.74], [5.735, 10.143, 21.696], [8.461, 3.182, 19.375], [1.148, 10.192, 12.854], [2.96, 4.892, 23.444], [9.512, 3.136, 23.088], [0.475, 6.637, 21.688], [7.423, 10.499, 17.761], [8.214, 8.391, 23.461], [6.845, 4.891, 21.987], [0.156, 4.887, 23.506], [4.273, 4.842, 19.767], [3.007, 3.138, 21.487], [9.619, 1.44, 19.633], [2.96, 8.392, 23.438], [9.921, 8.361, 19.584], [8.604, 10.039, 19.355], [4.489, 7.007, 14.276], [9.509, 6.636, 23.087], [10.096, 10.133, 17.803], [8.214, 4.89, 23.461], [8.264, 10.148, 21.505], [0.507, 4.732, 17.476], [0.161, 1.388, 23.508], [2.312, 8.423, 19.609], [6.849, 1.392, 21.99], [5.621, 9.138, 15.709], [5.734, 3.141, 21.697], [6.844, 8.392, 21.988], [2.921, 1.374, 15.263], [7.014, 5.359, 16.83], [1.914, 4.877, 16.024], [9.887, 7.128, 13.674], [0.738, 6.994, 12.561], [3.242, 3.225, 16.054], [8.575, 2.209, 12.572], [4.463, 3.145, 17.819], [3.33, 6.387, 15.885], [1.81, 3.022, 17.768], [2.251, 7.545, 13.268], [8.061, 1.672, 15.155], [9.72, 2.911, 17.5], [2.686, 0.741, 13.332], [8.524, 9.42, 14.75], [5.312, 5.177, 13.612], [1.063, 8.624, 17.765], [8.075, 3.511, 16.172], [7.598, 6.837, 14.851], [1.268, 6.568, 18.014], [8.36, 8.015, 13.764], [9.431, 5.183, 16.144]]}, "run_times": ["melt and quench of 2 cells with the learned potential PET-MAD, 64 runs (165 atoms): 1,991 to 5,880 s each on 4 vCPUs (AMD EPYC, Intel Xeon).", "r²SCAN relaxation, 128 runs (165 atoms): 129 to 1,307 s each on 16 vCPUs (AMD EPYC, Intel Xeon).", "HSE06 single point, 4 runs (165 atoms): 437 to 1,139 s each on 16 vCPUs (AMD EPYC, Intel Xeon)."]}